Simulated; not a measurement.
{"formula": "AlP", "space_group": "F-43m", "property": "a dopant's or impurity's charge states, levels and formation energy", "of": {"defect": "Zr on Al's site"}, "series": ["Guests on Al's site in AlP (F-43m)", "Zr on Al's site in different crystals"], "results": {"r²SCAN": {"method": {"name": "r²SCAN supercell at one k-point, searched from several starting structures in PBEsol, corrected for its size, and set against HSE06's band edges, with the energies of the states that are stable or nearly so from a larger supercell of 128 atoms", "program": "VASP 6.6.1 for the supercells and the alignment of the band edges, and our DFT code for the host's permittivities, gap in HSE06 and competing phases, with our own scripts for the search, the relaxations and the size correction", "known_error": "As it's run here, against 33 measured levels of 4d and 5d metals on a site (21 in Si or Ge), this method was 0.18 eV off on average, or 14% of the gap (35% at worst), and mostly too high, where guessing mid-gap is 26% off. Any that it didn't find in the gap (5) count as at its edge. That passed our mark. As it's run here, 16 levels of single donors were 0.12 eV from measured ones on average, or 39% of their mean depth. It gave no value for 4 more, which may be the harder ones. The tests of the method as it's run here weren't blind: the calculation, and our rules for which values count, were refined after results on those cases had been seen, though nothing was fitted to them. With earlier builds and no larger supercell, a blind test missed our pass mark on 20 donors, whose depths were 0.15 eV from measured ones on average (75% of the mean depth). Formation energies were checked only for 8 interstitial 3d metals in Si, and were 0.43 eV (16%) from measured ones on average, and mostly too low.", "formation_energies": "They are VASP's, all raised by 0.01 eV, which is our DFT code's difference from it on single points at a charge of +1, each with its own elements. That is because VASP's PAW files here are lighter."}, "values": {"host_band_gap_in_HSE06_eV": 2.28, "stable_charges": [1, 0], "further_charges_may_be_stable": true, "transition_levels": [{"charges": "+1/0", "rests_on": "the carrier's orbital in the distorted cell without it, which avoids self-interaction", "above_valence_band_eV": 1.7, "below_conduction_band_eV": 0.58, "kind": "electron localised at the defect"}], "formation_energy_with_fermi_level_at_valence_band_top_eV": {"+1": 0.95, "0": 2.65, "-1": 5.46}, "formation_energy_with_fermi_level_in_mid_gap_eV": 2.1, "growth_for_these_energies": {"favours_the_defect": "most", "chemical_potentials_from_elements_at_0_K_eV": {"Zr": -1.75, "Al": -0.12}, "in_equilibrium_with": ["solid ZrP from the Materials Project"]}, "unpaired_electrons": {"+1": 0, "0": 1}, "capture_of_a_carrier": {"charge_before": 0, "captures": "hole", "zero_phonon_line_eV": 1.7, "relaxation_energy_eV": 0.13, "mean_phonon_energy_meV": null, "huang_rhys_factor": null, "classical_barrier_to_nonradiative_capture_eV": null, "emission_peak_if_radiative_eV": 1.57, "emission_width_at_300_K_eV": 0.2}}, "bader_charges": {"method": "Bader's partition of r²SCAN's density in our DFT code, on VASP's structures and spins, in units of e. They are usually much smaller than formal charges.", "by_the_cell's_charge": {"+1": {"guest": 1.89, "atom_that_it_replaces": 2.21, "nearest_neighbours": [{"element": "P", "count": 4, "mean_charge": -1.98, "in_the_perfect_crystal": -2.21}]}}}, "second_code": {"method": "Our DFT code repeated the stable states in r²SCAN as single points on VASP's structures and spins, with its own PAW files and its own energies of the elements. It then searched each for a lower electronic state, with the spin free and the atoms held. The structures, the band edges, any change in a larger supercell and any hydrogen-like estimate are taken from the first calculation, so those aren't checked. For a localised carrier only the closed shell at its structure was repeated, since its energy is taken from that.", "levels_above_valence_band": {"(+1/0)": {"VASP_eV": 1.7, "dft_eV": 1.7, "difference_as_percent_of_the_gap": 0.2}}, "formation_energy_from_the_elements_in_mid_gap": {"VASP_eV": 0.45, "dft_eV": 0.46, "difference_as_percent": 2.0}, "search_by_charge": {"+1": "It found no state more than 0.05 eV lower."}}}, "HSE06": {"method": {"name": "HSE06 supercell at one k-point, with the atoms relaxed from where r²SCAN left them after a search in PBEsol, and corrected for its size, with r²SCAN's changes of energy in a larger supercell of 128 atoms", "program": "Our DFT code, after the semilocal runs in VASP 6.6.1, with our own scripts for the search, the relaxations and the size correction", "known_error": "As it's run here, against 33 measured levels of 4d and 5d metals on a site (21 in Si or Ge), this method was 0.12 eV off on average, or 10% of the gap (32% at worst), and mostly too high, where guessing mid-gap is 26% off. Any that it didn't find in the gap (6) count as at its edge. That passed our mark. As it's run here, 19 levels of single donors were 0.10 eV from measured ones on average, or 32% of their mean depth. It gave no value for 1 more, which may be the harder ones. The tests of the method as it's run here weren't blind: the calculation, and our rules for which values count, were refined after results on those cases had been seen, though nothing was fitted to them. With an earlier build of VASP, no larger supercell and the atoms held, a blind test missed our pass mark on 20 donors, whose depths were 0.13 eV from measured ones on average (59% of the mean depth)."}, "values": {"host_band_gap_eV": 2.28, "stable_charges": [1, 0], "further_charges_may_be_stable": true, "transition_levels": [{"charges": "+1/0", "above_valence_band_eV": 1.83, "below_conduction_band_eV": 0.45}], "capture_of_a_carrier": {"charge_before": 0, "captures": "hole", "zero_phonon_line_eV": 1.83, "relaxation_energy_eV": 0.14, "mean_phonon_energy_meV": 49, "huang_rhys_factor": 2.9, "classical_barrier_to_nonradiative_capture_eV": 4.92, "emission_peak_if_radiative_eV": 1.69, "emission_width_at_300_K_eV": 0.23}}}, "DD-RSH-CAM": {"method": {"name": "DD-RSH-CAM supercell at one k-point, with the atoms relaxed from where r²SCAN left them after a search in PBEsol, and corrected for its size, with r²SCAN's changes of energy in a larger supercell of 128 atoms", "program": "Our DFT code, after the semilocal runs in VASP 6.6.1, with our own scripts for the search, the relaxations and the size correction", "known_error": "As it's run here, against 31 measured levels of 4d and 5d metals on a site (21 in Si or Ge), this method was 0.17 eV off on average, or 13% of the gap (32% at worst), and mostly too high, where guessing mid-gap is 25% off. Any that it didn't find in the gap (6) count as at its edge. That passed our mark. It gave no value for 2 more. As it's run here, 20 levels of single donors were 0.15 eV from measured ones on average, or 50% of their mean depth, and mostly too deep. The tests of the method as it's run here weren't blind: the calculation, and our rules for which values count, were refined after results on those cases had been seen, though nothing was fitted to them. With an earlier build of VASP, no larger supercell and the atoms held, a blind test missed our pass mark on 17 donors, whose depths were 0.19 eV from measured ones on average (79% of the mean depth)."}, "values": {"host_band_gap_eV": 2.49, "stable_charges": [1, 0], "further_charges_may_be_stable": true, "transition_levels": [{"charges": "+1/0", "above_valence_band_eV": 1.95, "below_conduction_band_eV": 0.54}], "capture_of_a_carrier": {"charge_before": 0, "captures": "hole", "zero_phonon_line_eV": 1.95, "relaxation_energy_eV": 0.15, "mean_phonon_energy_meV": 49, "huang_rhys_factor": 3.0, "classical_barrier_to_nonradiative_capture_eV": 5.55, "emission_peak_if_radiative_eV": 1.8, "emission_width_at_300_K_eV": 0.23}}}}, "formation_energy_from_the_elements_in_mid_gap": {"about": "The guest comes from its element at 0 K, and any atom that it replaces returns to its own, so no compound limits their chemical potentials. The Fermi level is in the middle of HSE06's gap, and each method has its own lowest charge there. The elements have r²SCAN's structures and magnetic orders in each method, but for weak moments and moves worth under 0.05 eV, and any change that r²SCAN found in a larger supercell is added in each. Unless it's noted otherwise, the r²SCAN and rev-vdW-DF2 values are VASP's, shifted by our DFT code's difference from it on single points in r²SCAN. The HSE06 value comes from the same code and supercells as its levels, with no dispersion forces. The rev-vdW-DF2 value comes from single points in VASP on r²SCAN's structures and spins, at each charge within 0.5 eV of the lowest in r²SCAN. HSE06's and rev-vdW-DF2's formation energies haven't been checked against measurements. HSE06's value rests on elemental Zr, and a hybrid is poorly suited to a metal with partly filled d bands.", "r²SCAN": {"program": "VASP, shifted towards our DFT code", "charge": 1, "energy_eV": 0.46}, "HSE06": {"program": "our DFT code", "charge": 1, "energy_eV": 0.58, "by_charge_with_fermi_level_at_valence_band_top_eV": {"+1": -0.56, "0": 1.27}}, "rev-vdW-DF2": {"program": "VASP, shifted towards our DFT code", "charge": 1, "energy_eV": 0.75}, "agreement": {"on_the_sign": "they agree", "spread_eV": 0.29, "spread_as_percent_of_the_mean_size": 49}}, "explaining_quantities": {"about": "These are for the first supercell, and the charges that came out stable, except those whose energy is only an estimate. Each functional relaxes from the last one's structure, and stops once it's predicted to gain under 8 meV more (16 in r²SCAN, after its first step), so distances may be a few hundredths of an Å off its own minimum, or still the last one's. One k-point can split bonds that should be equal, by as much as 6% for a soft centre in a narrow gap, and so a splitting of that size doesn't show a real distortion. A guest's move off its site may be false too. Orbitals are Kohn–Sham ones at the supercell's one k-point, which misses the band edges, and count from that functional's own valence-band top with no correction for the cell's charge, so they aren't transition levels. The nearest atoms needn't all be bonded.", "host_band_edges_on_r²SCAN's_structure_with_the_mean_potentials_aligned": {"r²SCAN": {"valence_band_top_eV": 0.0, "conduction_band_bottom_eV": 1.93}, "HSE06": {"valence_band_top_eV": -0.3, "conduction_band_bottom_eV": 1.98}}, "host_static_permittivity_in_r²SCAN_principal_values": [9.5, 9.5, 9.5], "r²SCAN": {"moments_and_shares": "within VASP's atomic spheres", "nearest_atoms_of_the_replaced_atom_Å": {"P": [2.37, 2.37, 2.37, 2.37]}, "by_charge": {"+1": {"nearest_atoms_Å": {"P": [2.51, 2.51, 2.53, 2.53]}, "largest_move_of_a_host_atom_Å": 0.2, "the_cell's_moment_μB": 0, "highest_filled_orbital": {"eV": -0.19, "percent_on_the_guest": 2}, "lowest_empty_orbital": {"eV": 1.83, "percent_on_the_guest": 83}}, "0": {"nearest_atoms_Å": {"P": [2.51, 2.51, 2.53, 2.54]}, "guest_off_its_site_Å": 0.09, "largest_move_of_a_host_atom_Å": 0.19, "percent_of_the_trapped_carrier_on_the_guest": 84}}}, "HSE06": {"moments_and_shares": "Hirshfeld's and Voronoi's, in our DFT code", "nearest_atoms_of_the_replaced_atom_Å": {"P": [2.37, 2.37, 2.37, 2.37]}, "by_charge": {"+1": {"nearest_atoms_Å": {"P": [2.49, 2.49, 2.51, 2.52]}, "largest_move_of_a_host_atom_Å": 0.19, "the_cell's_moment_μB": 0, "highest_filled_orbital": {"eV": -0.24, "percent_on_the_guest": 1}, "lowest_empty_orbital": {"eV": 2.35, "percent_on_the_guest": 50}}, "0": {"no_atom_moved_in_this_functional": true, "nearest_atoms_Å": {"P": [2.51, 2.51, 2.53, 2.54]}, "guest_off_its_site_Å": 0.09, "largest_move_of_a_host_atom_Å": 0.19, "the_cell's_moment_μB": 1, "moment_on_the_guest_μB": 0.65, "highest_filled_orbital": {"eV": 1.7, "percent_on_the_guest": 56}, "lowest_empty_orbital": {"eV": 2.68, "percent_on_the_guest": 21}}}}, "DD-RSH-CAM": {"moments_and_shares": "Hirshfeld's and Voronoi's, in our DFT code", "nearest_atoms_of_the_replaced_atom_Å": {"P": [2.37, 2.37, 2.37, 2.37]}, "by_charge": {"+1": {"nearest_atoms_Å": {"P": [2.49, 2.49, 2.51, 2.52]}, "largest_move_of_a_host_atom_Å": 0.19, "the_cell's_moment_μB": 0, "highest_filled_orbital": {"eV": -0.25, "percent_on_the_guest": 1}, "lowest_empty_orbital": {"eV": 2.6, "percent_on_the_guest": 48}}, "0": {"no_atom_moved_in_this_functional": true, "nearest_atoms_Å": {"P": [2.51, 2.51, 2.53, 2.54]}, "guest_off_its_site_Å": 0.09, "largest_move_of_a_host_atom_Å": 0.19, "the_cell's_moment_μB": 1, "moment_on_the_guest_μB": 0.65, "highest_filled_orbital": {"eV": 1.66, "percent_on_the_guest": 56}, "lowest_empty_orbital": {"eV": 2.9, "percent_on_the_guest": 19}}}}}, "structure": {"host": {"relaxed_in": "r²SCAN", "relaxed_by": "our DFT code", "cell": {"a": 5.478}, "sites": [["Al", "4a", 0, 0, 0], ["P", "4c", 0.25, 0.25, 0.25]], "starting_structure": "a measured one from the Crystallography Open Database"}, "defect_in_r²SCAN": {"supercell_vectors_Å": [[-8.218, 0.0, 8.218], [0.0, 8.218, 8.218], [-8.218, 8.218, 0.0]], "the_16_nearest_atoms_from_the_guest_by_charge_Å": {"+1": [["P", -1.51, -1.37, 1.46], ["P", 1.47, -1.37, -1.51], ["P", 1.41, 1.55, 1.41], ["P", -1.43, 1.53, -1.42], ["Al", 0.0, -2.68, 2.77], ["Al", 2.77, -2.68, 0.0], ["Al", -2.81, -2.68, -0.04], ["Al", -0.04, -2.68, -2.81], ["Al", 2.75, 0.09, 2.75], ["Al", -2.78, 0.09, -2.78], ["Al", -2.8, 0.14, 2.76], ["Al", 2.76, 0.14, -2.8], ["Al", -0.05, 2.87, 2.74], ["Al", 2.74, 2.87, -0.05], ["Al", 0.01, 2.86, -2.77], ["Al", -2.77, 2.86, 0.01]], "0": [["P", 1.48, -1.39, -1.47], ["P", -1.49, -1.38, 1.47], ["P", 1.41, 1.55, 1.42], ["P", -1.43, 1.55, -1.42], ["Al", 0.0, -2.68, -2.77], ["Al", -0.01, -2.68, 2.77], ["Al", 2.78, -2.69, 0.0], ["Al", -2.79, -2.69, 0.0], ["Al", 2.74, 0.1, 2.74], ["Al", -2.75, 0.1, -2.75], ["Al", 2.76, 0.1, -2.76], ["Al", -2.77, 0.1, 2.77], ["Al", 2.74, 2.84, -0.01], ["Al", 0.0, 2.84, -2.75], ["Al", -2.75, 2.84, 0.02], ["Al", -0.02, 2.84, 2.75]]}}}, "notes": {"on all the methods": ["Charges from +1 to −3 were calculated, in a supercell of 54 atoms whose images lie 11.6 Å apart. There, at one mean-value k-point, away from Γ, VASP relaxed 30 defect structures with PBEsol, and then, with r²SCAN, the best at each charge that the defect held. A relaxation stops, often at its first step in the second functional, once it is predicted to gain under 4 meV more in the first or 8 meV in the second (16 after its first step), and that gain is counted. One that runs out of steps may have up to 50 meV left. The size correction (after Kumagai and Oba) uses a static permittivity of 9.5. Of the structures in PBEsol, 8 began from random distortions, at charges of +1 and 0. Where PBEsol left other forms near the best there, the lowest few were relaxed in r²SCAN too. That stage found no clearly lower state that is counted.", "Only the nearest neighbours are listed, so longer bonds may be left out.", "Every value leaves out spin–orbit coupling, which in r²SCAN narrows the host's gap by 0.02 eV (1%).", "The host was relaxed with its symmetry kept. On a coarser k-mesh that both codes took, VASP's gap with the supercell's PAW files differs from our DFT code's in HSE06 by +0.004 eV (+0.2%), and in DD-RSH-CAM by +0.014 eV (+0.6%).", "DD-RSH-CAM's share of exact exchange comes from the electronic permittivity in r²SCAN, and wasn't made self-consistent. Fitted to the screening in the random-phase approximation on r²SCAN's bands, its inverse range is 1.23 Å⁻¹.", "The search can still miss a lower structure. In 91 settled defects of a random sample, twelve further random starting structures at each charge that they held lowered the least energy at some Fermi level by over 0.1 eV in 11, in r²SCAN's first supercell. The median of those falls was 0.4 eV (17% of the gap), and the largest 1.9 eV. Counting unstable charges too, 27 of 424 states fell by over 0.1 eV. This record's values include no such further random structures.", "To scale any error here, 0.1 eV is 4.4% of this crystal's gap in HSE06. The tests and other runs of ours that the methods' notes cite mostly used earlier builds of the programs."], "on r²SCAN": ["Aligned by the mean electrostatic potential, HSE06's valence-band top lies 0.30 eV below r²SCAN's, and its conduction-band bottom 0.05 eV above r²SCAN's, whose gap is 1.93 eV with the supercell's settings. Unless it is said below, a deep level stays put while those edges move, so its depth changes by that edge's shift.", "With r²SCAN, VASP also relaxed the states that are stable or nearly so in a larger supercell, of 128 atoms whose images lie 15.5 Å apart, and corrected them likewise. That changed their energies by +0.02 eV at +1, −0.02 eV at 0 and +0.02 eV at 0 with the electron trapped. The results include those changes, while the structures and the relaxation that follows a capture are the first cell's. Any other charge takes the change of the nearest one that was repeated without a trapped carrier. Counting from the valence-band top, the first cell alone gave (+1/0) at 1.70 eV.", "At the level (+1/0) the electron is localised on a single Zr (one with 4 P neighbours). Its energy is taken from the orbital that it fills, in the distorted cell with that orbital empty, since r²SCAN would spread it out, and moves with the conduction-band bottom from r²SCAN to HSE06. It isn't known whether the defect can turn negative, since no starting structure put a second electron into the first one's distortion.", "At a charge of +1, it has 4 P at 2.52 Å, where Al had 4 P at 2.37 Å. At a charge of 0 the defect has the localised electron. 84% of its orbital is on one Zr. The Zr's 4 bonds to P, of 2.52 Å, hardly change.", "At a charge of 0 the defect can capture a hole from the valence-band top, which frees 1.70 eV. The atoms then move, by 0.7 amu^½ Å in mass-weighted distance, and give 0.13 eV to phonons, so the emission peaks at 1.57 eV. Of that relaxation, 0.06 eV is the correction for the cell's size, mostly for the ions' polarisation beyond it. The motion and its forces are only those within the cell. They relax too little within the cell for the phonons' energy to be told from noise, but by a classical estimate the band is 0.20 eV wide at half its height at 300 K. As it came, that energy is 49 meV, for a Huang–Rhys factor of 2.8, which is only for information. The two states' parabolas cross 4.5 eV up, which is the classical barrier to capture without light. Any error in HSE06's gap passes into these energies. This isn't the light of a transition within Zr's own d or f shells, which wasn't calculated. With so little relaxation the barrier can't be told from noise either. In our tests of an earlier version of this method in GaN, emission peaks were 0.15 to 0.9 eV too low, or 4 to 26% of its gap.", "Where Zr has a partly filled d or f shell, its levels are less sure, since r²SCAN misplaces such a shell.", "The chemical potentials rest on energies at 0 K in r²SCAN, by our DFT code, of the elements, the host and any competing phases, each relaxed within its symmetry and searched for lower magnetic states in small cells. Those phases were picked from lists of known and predicted crystals by earlier calculations and learned potentials' estimates, so one may have been missed. Unmeasured cells that seem to be only the host with a little of the guest weren't counted.", "The formation energy depends only on the difference between the two chemical potentials, and other pairs may give the same."], "on HSE06": ["Our DFT code then relaxed the perfect cell and six of the defect's structures in HSE06, on the same lattice. The perfect cell's atoms hardly moved. The valence-band top is the perfect cell's highest level, moved by HSE06's step from its k-point to the true top, and the gap of 2.3 eV is HSE06's by our DFT code.", "At each structure's end our DFT code searched for a lower electronic state, with the net spin free. The atoms were held in that search, so it can miss a state that is lower only once they have moved. For the states that count it found none more than 0.03 eV lower.", "With r²SCAN, VASP also relaxed the states that are stable or nearly so in a larger supercell, of 128 atoms whose images lie 15.5 Å apart, and corrected them likewise. That changed their energies by +0.02 eV at +1 and +0.02 eV at 0. HSE06 wasn't run in that cell, and its energies at those charges are given the same changes. Any other charge takes the change of the nearest one that was repeated without a trapped carrier. Where its own electron is spread and not trapped, that state takes the change of the one without it.", "As the Fermi level rises through the gap, the defect's charge goes from +1 to 0. (+1/0) lies 1.83 eV above the valence-band top and 0.45 eV below the conduction-band bottom. No negative state was found to be stable in the gap (but no starting structure put a second electron into the first one's distortion).", "Counting from the valence-band top, the study from r²SCAN's energies, in the same gap, has (+1/0) at 1.70 eV. That study's energy at a charge of 0 isn't plain r²SCAN's, whose self-interaction tends to spread a carrier. The trapped electron's energy is taken from its orbital, as calculated in the same structure without that carrier.", "At a charge of +1, it has 4 P at 2.49 to 2.52 Å, where Al had 4 P at 2.37 Å. At a charge of 0, with one unpaired electron and 65% of the atoms' spin on one Zr, it has 4 P at 2.51 to 2.54 Å, where Al had 4 P at 2.37 Å.", "The defect's own relaxation in HSE06 gained 0.01 eV at +1, 0.00 eV at 0 and 0.01 eV at −1. With self-interaction taken out, the study in r²SCAN traps an electron 0.58 eV from the conduction-band bottom, at a charge of 0. Methods can differ by half an eV or more on such a carrier, even on one structure.", "At a charge of 0 the defect can capture a hole from the valence-band top, which frees 1.83 eV. The atoms then move, by 0.7 amu^½ Å in mass-weighted distance, and give 0.14 eV to phonons, so the emission peaks at 1.69 eV. Of that relaxation, 0.06 eV is the correction for the cell's size, mostly for the ions' polarisation beyond it. The motion and its forces are only those within the cell. By the forces that set off that motion, the phonons' mean energy is 49 meV, and so the Huang–Rhys factor is 2.9. That makes the band 0.20 eV wide at half its height in the cold, and 0.23 eV at 300 K. The two states' parabolas cross 4.9 eV up, which is the classical barrier to capture without light. Any error in HSE06's gap passes into these energies. Stiff modes rule the phonons' mean energy, so the Huang–Rhys factor is a lower bound. This isn't the light of a transition within Zr's own d or f shells, which wasn't calculated. This hybrid's light, as it's calculated here, wasn't checked against measurement.", "Where Zr has a partly filled d or f shell, its levels are less sure, since its starting structures and spins come from semilocal functionals, and a hybrid too can misplace such a shell.", "These further numbers aren't settled. States at a charge of −2 and −3 aren't counted, since a carrier is held only weakly or loosely, and a distortion that wasn't calculated might trap it. If they are counted, then by HSE06's own states, at +1, 0, −1, −2 and −3, the uncounted state at a charge of −3 misses being stable by 2.28 eV, and the uncounted state at a charge of −2 misses being stable by 1.09 eV. The energy of so spread an electron depends on the cell. At its one k-point, the perfect crystal's lowest empty level lies 0.61 eV above the conduction-band bottom, and the electron gains up to 0.12 eV by exchange with itself."], "on DD-RSH-CAM": ["Our DFT code then relaxed the perfect cell and six of the defect's structures in DD-RSH-CAM, on the same lattice. The perfect cell's atoms hardly moved. The valence-band top is the perfect cell's highest level, moved by DD-RSH-CAM's step from its k-point to the true top, and the gap of 2.5 eV is DD-RSH-CAM's by our DFT code. DD-RSH-CAM's share of exact exchange falls from 100% at short range to 14% at long range, which is the inverse of the crystal's electronic permittivity, and is half way between at 0.4 Å.", "At each structure's end our DFT code searched for a lower electronic state, with the net spin free. The atoms were held in that search, so it can miss a state that is lower only once they have moved. For the states that count it found none more than 0.03 eV lower.", "With r²SCAN, VASP also relaxed the states that are stable or nearly so in a larger supercell, of 128 atoms whose images lie 15.5 Å apart, and corrected them likewise. That changed their energies by +0.02 eV at +1 and +0.02 eV at 0. DD-RSH-CAM wasn't run in that cell, and its energies at those charges are given the same changes. Any other charge takes the change of the nearest one that was repeated without a trapped carrier. Where its own electron is spread and not trapped, that state takes the change of the one without it.", "As the Fermi level rises through the gap, the defect's charge goes from +1 to 0. (+1/0) lies 1.95 eV above the valence-band top and 0.54 eV below the conduction-band bottom. No negative state was found to be stable in the gap (but no starting structure put a second electron into the first one's distortion).", "Counting from the valence-band top, the study from r²SCAN's energies, in HSE06's gap of 2.3 eV, has (+1/0) at 1.70 eV. That puts (+1/0) 0.58 eV below HSE06's conduction-band bottom. That study's energy at a charge of 0 isn't plain r²SCAN's, whose self-interaction tends to spread a carrier. The trapped electron's energy is taken from its orbital, as calculated in the same structure without that carrier.", "At a charge of +1, it has 4 P at 2.49 to 2.52 Å, where Al had 4 P at 2.37 Å. At a charge of 0, with one unpaired electron and 65% of the atoms' spin on one Zr, it has 4 P at 2.51 to 2.54 Å, where Al had 4 P at 2.37 Å.", "The defect's own relaxation in DD-RSH-CAM gained 0.01 eV at +1, 0.00 eV at 0 and 0.01 eV at −1. With self-interaction taken out, the study in r²SCAN traps an electron 0.58 eV from the conduction-band bottom, at a charge of 0. Methods can differ by half an eV or more on such a carrier, even on one structure.", "At a charge of 0 the defect can capture a hole from the valence-band top, which frees 1.95 eV. The atoms then move, by 0.7 amu^½ Å in mass-weighted distance, and give 0.15 eV to phonons, so the emission peaks at 1.80 eV. Of that relaxation, 0.06 eV is the correction for the cell's size, mostly for the ions' polarisation beyond it. The motion and its forces are only those within the cell. By the forces that set off that motion, the phonons' mean energy is 49 meV, and so the Huang–Rhys factor is 3.0. That makes the band 0.20 eV wide at half its height in the cold, and 0.23 eV at 300 K. The two states' parabolas cross 5.6 eV up, which is the classical barrier to capture without light. Any error in DD-RSH-CAM's gap passes into these energies. Stiff modes rule the phonons' mean energy, so the Huang–Rhys factor is a lower bound. This isn't the light of a transition within Zr's own d or f shells, which wasn't calculated. This hybrid's light, as it's calculated here, wasn't checked against measurement.", "Where Zr has a partly filled d or f shell, its levels are less sure, since its starting structures and spins come from semilocal functionals, and a hybrid too can misplace such a shell.", "These further numbers aren't settled. States at a charge of −2 and −3 aren't counted, since a carrier is held only weakly or loosely, and a distortion that wasn't calculated might trap it. If they are counted, then by DD-RSH-CAM's own states, at +1, 0, −1, −2 and −3, the uncounted state at a charge of −3 misses being stable by 1.93 eV, and the uncounted state at a charge of −2 misses being stable by 0.87 eV. The energy of so spread an electron depends on the cell. At its one k-point, the perfect crystal's lowest empty level lies 0.60 eV above the conduction-band bottom, and the electron gains up to 0.24 eV by exchange with itself."]}, "run_times": ["HSE06 single point, with a search for lower states, in our DFT code, 2 runs (54 atoms): 66 to 119 s each on 8 vCPUs (AMD EPYC, Intel Xeon).", "HSE06 relaxation, with a search for lower states, in our DFT code, 7 runs (54 atoms): 26 to 436 s each on 8 vCPUs (AMD EPYC, Intel Xeon).", "HSE06 band edges of the host in our DFT code (2 atoms): 4 s on 16 vCPUs (AMD EPYC).", "DD-RSH-CAM single point, with a search for lower states, in our DFT code, 2 runs (54 atoms): 87 to 139 s each on 8 vCPUs (AMD EPYC, Intel Xeon).", "DD-RSH-CAM relaxation, with a search for lower states, in our DFT code, 7 runs (54 atoms): 34 to 2,135 s each on 8 vCPUs (AMD EPYC, Intel Xeon).", "DD-RSH-CAM band edges of the host in our DFT code (2 atoms): 5 s on 16 vCPUs (AMD EPYC).", "HSE06 single point of a reference in our DFT code, 2 runs (1 to 2 atoms): 11 to 18 s each on 8 vCPUs (AMD EPYC).", "r²SCAN single point, with a search for lower states, in our DFT code, 3 runs (54 atoms): 15 to 43 s each on 8 vCPUs (AMD EPYC, Intel Xeon).", "r²SCAN single point of a reference in our DFT code, 2 runs (1 to 2 atoms): 3 to 10 s each on 8 vCPUs (AMD EPYC)."]}